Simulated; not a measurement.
{"formula": "Sc12Ni6Ga", "space_group": "Im-3", "property": "electric field gradients and quadrupole couplings", "method": {"name": "r²SCAN", "program": "our DFT code", "known_error": "In our tests on 74 crystals, none a known magnet or with a U, 83 quadrupole couplings lay typically 10% from the measured ones, but small ones can be far off, and in four salts with nearly degenerate d orbitals Fe's Mössbauer splittings were mostly 1.6 to 3 times too large."}, "notes": ["The gradients are for atoms at rest. Vzz is the tensor's principal value of largest size. A coupling is the size of eQVzz/h, for the isotope's tabulated quadrupole moment Q (Stone, IAEA, INDC(NDS)-0833, 2021).", "The gradient at Ni is less sure than the known error says. In our repeats of gradients over 0.3 × 10²¹ V/m² that passed our other checks, our DFT code's and VASP's sizes differed by over a quarter at 17 of 48 sites of Ni and 12 of 44 of Ir, against 4% of all others.", "The gradients are those of the magnetic state, whose order, uneven filling of the orbitals or slight distortion can give a site a gradient or an asymmetry that the structure's symmetry forbids. Where it makes a site's atoms differ, the largest is given. An NQR line leaves out the hyperfine field of that order, which would split it."], "caution": "Some of these results are doubtful; see the notes after them.", "structure": {"cell": {"a": 8.952}, "sites": [["Sc", "24g", 0, 0.1883, 0.2954], ["Ni", "12e", 0.13, 0, 0.5], ["Ga", "2a", 0, 0, 0]], "relaxed_in": "r²SCAN", "starting_structure": "a calculated one from the Alexandria database"}, "values": {"sites": {"Sc": {"Vzz_1e21_V_per_m2": -1.61, "asymmetry": 0.56, "Vzz_axis": "at 83° to its shortest bond (to Ni)", "isotope": "45Sc", "quadrupole_coupling_size_MHz": 8.55, "highest_NQR_line_MHz": 1.77}, "Ni": {"Vzz_1e21_V_per_m2": -7.16, "asymmetry": 0.78, "isotope": "61Ni", "quadrupole_coupling_size_MHz": 28.1, "highest_NQR_line_MHz": 15.4}, "Ga": {"Vzz_1e21_V_per_m2": 0.0}}}, "ground_state": {"method": "r²SCAN", "program": "our DFT code", "energy_above_hull_meV_per_atom": 23, "magnetic_order": "ferromagnetic", "kind_of_order_is_decided_in_this_method": false}, "notes_on_the_results": {"notes": ["At Ni, a coarser mesh of k-points may change the gradient by up to a quarter, or by 0.04 × 10²¹ V/m² where it is small.", "The remaining notes are on the crystal's structure and ground state.", "The magnetic order is undecided, since the lowest states are too close to rank with confidence. DFT often gives a metal weak moments that the real one lacks, so this one's may not be real."]}, "run_times": {"this_property": ["Our DFT code, r²SCAN single point with electric field gradients, 2 runs (19 atoms, spin-polarised): 32 s (256 k-points) and 36 s (8×8×8 k-mesh) on 16 vCPUs (AMD EPYC)."]}}